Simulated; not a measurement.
{"formula": "KSc2F7", "space_group": "Cmmm", "property": "Seebeck coefficient against doping and temperature", "of": {"carriers": "electrons"}, "method": {"name": "Boltzmann equation at a constant relaxation time, on HSE06's bands with spin–orbit coupling, as our own script fitted them to its levels and r²SCAN's", "program": "The DFT code and BoltzTraP2 26.3.1", "known_error": "In our only tests with gaps over 1 eV in r²SCAN, on three oxides and TiCoSb, whose gaps reach 2.2 eV, it fell short of all 14 measured coefficients, typically by a third."}, "notes": ["BoltzTraP2 interpolated the bands from 199 k-points that symmetry leaves distinct, and misses further points near the edges by about 1 meV.", "Each mass is that of one parabolic band with as many electrons and the same conductivity or Seebeck coefficient.", "The values without an axis are for grains of all orientations side by side.", "While one sign of carrier conducts, the coefficient depends on how the relaxation time changes with energy, and not on its length. The second set of values has scattering in proportion to the density of states, which in doped crystals missed measurements by more, nearly always falling short, and sometimes had the wrong sign.", "Doping only moves the Fermi level in the static crystal's bands, which is crude at 10²¹ per cm³. Phonon drag and polarons are left out, and whether the crystal can be so doped or so heated isn't calculated.", "The remaining notes are on the crystal's structure and ground state.", "The gap of a halide in r²SCAN is typically 25 to 35% too narrow, by our tests."], "caution": "Some of these results are doubtful; see the notes after them.", "values": {"net_doping_per_cm3": [1e+18, 1e+19, 1e+20, 1e+21], "seebeck_coefficient_microvolt_per_K": {"300 K": [-634, -437, -244, -88], "600 K": [-727, -529, -332, -152], "900 K": [-785, -587, -390, -203]}, "seebeck_coefficient_with_scattering_by_density_of_states_microvolt_per_K": {"300 K": [-579, -381, -192, -54], "600 K": [-671, -473, -277, -104], "900 K": [-724, -526, -329, -144]}, "seebeck_coefficient_by_axis_microvolt_per_K": {"a": {"300 K": [-632, -434, -240, -68], "600 K": [-704, -506, -308, -119], "900 K": [-748, -550, -352, -161]}, "b": {"300 K": [-624, -426, -233, -71], "600 K": [-700, -502, -305, -116], "900 K": [-740, -542, -344, -150]}, "c": {"300 K": [-640, -442, -250, -96], "600 K": [-740, -542, -346, -166], "900 K": [-802, -604, -407, -220]}}, "conductivity_over_relaxation_time_1e18_per_ohm_m_s": {"300 K": [0.011, 0.11, 1.1, 10], "600 K": [0.01, 0.1, 1.0, 9.3], "900 K": [0.0091, 0.091, 0.91, 8.6]}, "conductivity_over_relaxation_time_by_axis_1e18_per_ohm_m_s": {"a": {"300 K": [0.0038, 0.038, 0.38, 3.2], "600 K": [0.0031, 0.031, 0.3, 2.5], "900 K": [0.0024, 0.024, 0.24, 2.0]}, "b": {"300 K": [0.0093, 0.092, 0.9, 7.2], "600 K": [0.0073, 0.073, 0.71, 5.8], "900 K": [0.0055, 0.055, 0.54, 4.5]}, "c": {"300 K": [0.021, 0.21, 2.1, 20], "600 K": [0.02, 0.2, 2.0, 20], "900 K": [0.019, 0.19, 1.9, 19]}}, "fermi_level_above_the_conduction_band_bottom_eV": {"300 K": [-0.13, -0.07, 0.0, 0.11], "600 K": [-0.31, -0.19, -0.07, 0.08], "900 K": [-0.52, -0.34, -0.16, 0.05]}, "conductivity_mass_in_electron_masses": {"300 K": [2.5, 2.5, 2.5, 2.8], "600 K": [2.8, 2.8, 2.8, 3.0], "900 K": [3.1, 3.1, 3.1, 3.3]}, "seebeck_mass_in_electron_masses": {"300 K": [3.0, 3.0, 3.0, 3.1], "600 K": [3.0, 3.1, 3.1, 3.1], "900 K": [3.2, 3.2, 3.2, 3.3]}, "highest_power_factor_over_relaxation_time_1e10_W_per_m_K2_s": {"300 K": 8.7, "600 K": 22, "900 K": 35}, "doping_at_that_power_factor_per_cm3": {"300 K": 4e+20, "600 K": 1e+21, "900 K": 1e+21}, "seebeck_coefficient_at_that_power_factor_microvolt_per_K": {"300 K": -137, "600 K": -152, "900 K": -203}, "gap_of_these_bands_eV": 8.33}, "structure": {"cell": {"a": 6.525, "b": 10.59, "c": 4.043}, "sites": [["K", "2a", 0, 0, 0], ["Sc", "4j", 0, 0.3068, 0.5], ["F", "2c", 0.5, 0, 0.5], ["F", "4i", 0, 0.2968, 0], ["F", "8q", 0.1893, 0.1444, 0.5]], "relaxed_in": "r²SCAN", "starting_structure": "a calculated one from the Materials Project"}, "ground_state": {"method": "r²SCAN", "program": "dft", "energy_above_hull_meV_per_atom": 0, "magnetic_order": "none"}, "notes_on_the_results": {"notes": ["The bands are r²SCAN's, corrected by a fit to HSE06's own levels at 44 k-points. Near the edges the fit misses a point that is left out of it by about 2 meV, on average.", "The bands have a gap of 8.33 eV, against a gap of 6.55 eV in r²SCAN with spin–orbit coupling.", "Within 0.3 eV of their bottom, the conduction bands have minima at the zone-boundary point k = (0, 1, 0) (one valley), at a point near k = (0.35, 0.01, 0) (2 valleys, 0.26 eV higher) and at a point near k = (0, 0.31, 0) (2 valleys, 0.28 eV higher). Here k is in the reciprocal axes of the conventional cell. Valleys with a barrier of under 15 meV between them count as one.", "The highest power factor is sought among the dopings of 10¹⁷ to 10²¹ per cm³ that give the coefficient the carriers' own sign, and leave the Fermi level within 0.5 eV of the gap. At 600 and 900 K it is still rising at one of those limits."]}, "run_times": {"this_property": ["r²SCAN+SOC single point with band energies, 4 runs (10 atoms, 72 k-points): from 7 s (bands at 12 k-points) to 20 s (bands at 97 k-points) on 16 vCPUs, summing to 48 s.", "Gaussian-process model of a hybrid's correction to the bands, 3 runs: 2 s each on 4 vCPUs (AMD EPYC), summing to 6 s.", "HSE06+SOC single point with band energies, 2 runs (10 atoms, 45 k-points, light settings): 63 s (bands at 18 k-points) and 72 s (bands at 14 k-points) on 16 vCPUs (Intel Xeon).", "BoltzTraP2, band interpolation and Boltzmann transport (10 atoms, 14 bands, 199 irreducible k-points): 6 s on 4 vCPUs (AMD EPYC).", "BoltzTraP2, band interpolation and search for valleys (10 atoms, 14 bands, 199 irreducible k-points): 3 s on 4 vCPUs (AMD EPYC).", "Together these used 50 vCPU-minutes."]}}